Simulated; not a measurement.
{"formula": "MnFeO3", "space_group": "Ibca", "property": "band gap", "method": {"name": "HSE06, without phonons or spin–orbit coupling", "program": "dft", "known_error": "In our tests on 44 magnetic insulators of 3d metals, HSE06 missed the measured gap, mostly an edge of absorption, by 0.7 eV on average, and was usually too wide."}, "notes": ["Whether the gap is direct is judged in the zone of the magnetic cell, which is twice as large as the crystal's primitive cell and folds its bands.", "Excitations within a partly filled d shell can absorb light far below this gap.", "The remaining notes are on the crystal's structure and ground state.", "r²SCAN+U can choose the wrong magnetic order, or give one to a crystal that really has none."], "caution": "The crystal's structure or ground state is in some doubt; see the notes after the results.", "values": {"band_gap_eV": 2.59, "gap_type": "indirect, but nearly direct", "least_direct_gap_eV": 2.61, "sizes_of_the_largest_moments_within_atomic_spheres_μB": {"Fe": 4.03, "Mn": 3.35}}, "structure": {"cell": {"a": 9.402, "b": 9.504, "c": 9.44}, "sites": [["Mn", "8c", 0.2166, 0, 0.25], ["Mn", "8d", 0.25, 0.2182, 0], ["Fe", "8a", 0, 0, 0], ["Fe", "8e", 0, 0.25, 0.2892], ["O", "16f", 0.0833, 0.1251, 0.1472], ["O", "16f", 0.1332, 0.1435, 0.4204], ["O", "16f", 0.1425, 0.0936, 0.8641]], "relaxed_in": "r²SCAN+U (U = 1.7 eV on Mn and 2.5 eV on Fe)", "starting_structure": "a calculated one from the Materials Project"}, "ground_state": {"method": "r²SCAN+U", "program": "dft", "energy_above_hull_meV_per_atom": 17, "band_gap_eV": 1.32, "magnetic_order": "antiferromagnetic", "kind_of_order_is_decided_in_this_method": false}, "notes_on_the_results": {"notes": ["The remaining notes are on the crystal's structure and ground state.", "The magnetic order is undecided, since the lowest states are too close to rank with confidence.", "In rougher runs, whose k-points may differ, another magnetic order lies only 1.1 meV per Mn or Fe atom above the one that is given, and has a gap in r²SCAN+U that is about 0.5 eV narrower.", "In its magnetic order, a distortion shifts atoms by up to 0.03 Å, which is averaged out in the structure that is given."]}, "run_times": {"this_property": ["HSE06 single point with band energies (80 atoms, 4 k-points, bands at 3 k-points, spin-polarised): 65 s on 32 vCPUs (AMD EPYC)."]}}